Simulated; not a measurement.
{"formula": "AlH5C6OCl2", "space_group": "P-1", "property": "effective masses", "method": {"name": "r²SCAN+rVV10 without spin–orbit coupling or phonons, as the bare bands' conductivity masses, averaged over each edge's carriers at 300 K", "program": "The DFT code and BoltzTraP2 26.3.1", "known_error": "We have no test on crystals of molecules, whose masses depend strongly on the functional, and whose real carriers often hop as small polarons."}, "notes": ["A carrier's mass is the harmonic mean over directions.", "The distance to the next band is the least at one k-point, among the states within 0.1 eV of the edge.", "Values are capped at 50 mₑ. A heavier mass is only rough, and the interpolation's noise can make it far too light.", "Coordinates of k are in the reciprocal axes of the conventional cell.", "The remaining notes are on the crystal's structure and ground state.", "In a crystal of molecules, the gap in r²SCAN+rVV10 was typically 35 to 45% narrower than by G₀W₀ in our tests."], "structure": {"cell": {"a": 7.238, "b": 7.849, "c": 8.419, "alpha": 117.23, "beta": 111.87, "gamma": 94.24}, "sites": [["Al", "2i", 0.049, 0.3978, 0.1004], ["H", "2i", 0.0288, 1.0034, 0.2121], ["H", "2i", 0.1962, 0.3241, 0.5373], ["H", "2i", 0.3322, 0.7022, 0.5035], ["H", "2i", 0.4257, 0.3349, 0.8484], ["H", "2i", 0.4898, 0.022, 0.83], ["C", "2i", 0.1327, 0.0084, 0.3471], ["C", "2i", 0.1722, 0.8363, 0.3409], ["C", "2i", 0.2258, 0.1885, 0.531], ["C", "2i", 0.2999, 0.8381, 0.5119], ["C", "2i", 0.354, 0.1942, 0.705], ["C", "2i", 0.3899, 0.0189, 0.6951], ["O", "2i", 0.0802, 0.6545, 0.1557], ["Cl", "2i", 0.1563, 0.6875, 0.8097], ["Cl", "2i", 0.327, 0.3211, 0.1741]], "relaxed_in": "r²SCAN+rVV10", "starting_structure": "a measured one from the Crystallography Open Database"}, "values": {"electron_mass_mₑ": 2.1, "electron_masses_by_direction_mₑ": {"at 20° from a": 1.1, "along [1−11]": 2.2, "at 25° from [111]": 7.8}, "electron_density_of_states_mass_mₑ": 3.1, "effective_density_of_conduction_states_at_300_K_per_cm3": 1.4e+20, "conduction_bottom_at": "zone-boundary point k = (0, 0.5, 0)", "distance_to_the_next_conduction_band_eV": 0.53, "hole_mass_mₑ": 2.4, "hole_masses_by_direction_mₑ": {"along a": 1.1, "at 24° from [111]": 3.0, "at 11° from [01−1]": "over 50"}, "hole_density_of_states_mass_mₑ": 4.7, "effective_density_of_valence_states_at_300_K_per_cm3": 2.6e+20, "valence_top_at": "zone-boundary point k = (0, 0.5, −0.5)", "distance_to_the_next_valence_band_eV": 0.45}, "ground_state": {"method": "r²SCAN+rVV10", "program": "dft", "energy_above_hull_meV_per_atom": 161, "magnetic_order": "none"}, "notes_on_the_results": {"notes": ["Holes, whose edge lies at the zone-boundary point k = (0, 0.5, −0.5): 1.09 mₑ along a, 3.00 at 24° from [111] and 250 at 11° from [01−1], with a harmonic mean of 2.39. Their density-of-states mass, with all bands and valleys, is 4.74 mₑ. At the edge's own wavevector, the next band lies 0.55 eV lower. Among the states within 0.1 eV of the edge, that vertical distance falls to about 0.45 eV."]}, "run_times": {"this_property": ["r²SCAN+rVV10 single point with band energies, 6 runs (30 atoms, 36 k-points): from 6 s (bands at 2 k-points) to 23 s (bands at 268 k-points) on 16 vCPUs (AMD EPYC), summing to 95 s.", "BoltzTraP2, band interpolation and Boltzmann transport (30 atoms, 2 bands, 599 irreducible k-points): 6 s on 4 vCPUs (AMD EPYC).", "Together these used 26 vCPU-minutes."]}}